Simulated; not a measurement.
{"material": "amorphous Hf₀.₆Ge₀.₄O₂ on 4H-SiC", "family": "amorphous insulators on GaN and silicon carbide", "design": {"channel": "4H-SiC", "host": "Hf", "guest": "Ge", "share": 0.4, "nitrogen": 0}, "what": "one cell of amorphous Hf₀.₆Ge₀.₄O₂", "formula": "Hf21Ge14O70", "method": "Quenched from the melt with the learned potential PET-MAD, which also gave the vibrations, and relaxed with its cell in r²SCAN (our DFT code). The gap with vibrations is from one snapshot, so its difference from the gap at rest is noisy. A gap is at Γ. It passes over one filled level for every 20 anions, and up to as many empty ones that are spread over fewer than ten atoms. The optical permittivity is from r²SCAN in VASP.", "check_against_measurements": {"summary": "Barriers for holes were compared with 18 photoemission values from three groups, mostly of simple oxides on GaN. A change of insulator within one group's values was 0.63 eV off, against 1.03 eV for predicting no change, but among the metal oxides alone it was hardly better than predicting no change. Barriers for electrons failed the same check (1.6 eV off, no better than no change), and oxynitrides, the interface's own dipole and the other properties are unchecked.", "properties": {"barrier for holes": {"bar": "missed, with an error in a change of 0.63 eV, where 0.5 was allowed and predicting no change gives 1.03", "least_change_taken_as_resolved": "0.65 eV"}}, "failed": {"barrier for electrons": "an error in a change of 1.63 eV, against a bar of 0.50 and 1.60 for predicting no change"}}, "known_limit": "Against 12 measured cases on GaN and SiC, ten of this method's conduction edges were within about 0.8 eV, as often high as low. MgO's was about 3 eV too low, and that of an oxide of Al and Ti 1.5 eV too high. So a change in the barrier for electrons between insulators was no better than predicting none.", "caveats": ["By our own rule, a cell is partly crystallised if its cations' strongest Bragg peak is over half a perfect crystal's. Glassy ones have 0.15 to 0.4 of it, and some lie between.", "The hybrid's gaps of these glasses can miss those of real films by about 2 eV either way. Silica's is 9.9 eV against a measured 8.9 (Afanas'ev and Stesmans, 2000), and MgO's barriers on GaN are 2.3 eV for holes and 0.1 for electrons, against a measured 1.2 and 2.8 (Supardan and colleagues, 2019)."], "quench_ps": 14.7, "partly_crystallised": false, "density_g_cm3": 6.628, "optical_permittivity_zz": 3.414, "gap_ev": {"r2scan": 4.272, "hse06": 5.41, "dielectric_dependent_pbe0": 6.596, "dielectric_dependent_pbe0_with_vibrations": 6.074}, "cations": {"Ge": {"anions_around": 4.071, "median_bond_angstrom": 1.755}, "Hf": {"anions_around": 6.238, "median_bond_angstrom": 2.089}}, "largest_force_left_ev_angstrom": 0.045, "structure_from_learned_potential": {"lattice_angstrom": [[11.356, 0.0, 0.0], [0.0, 11.356, 0.0], [0.0, 0.0, 11.356]], "sites_fractional": [["Ge", 0.8968, 0.6834, 0.8048], ["O", 0.9728, 0.8064, 0.5887], ["O", 0.4043, 0.8632, 0.6754], ["Ge", 0.4345, 0.1892, 0.5441], ["O", 0.8496, 0.5948, 0.9269], ["O", 0.2825, 0.9854, 0.9914], ["O", 0.8656, 0.3412, 0.4083], ["O", 0.2743, 0.3993, 0.151], ["O", 0.9835, 0.0049, 0.0304], ["O", 0.6078, 0.3005, 0.0716], ["O", 0.69, 0.4599, 0.8348], ["O", 0.0534, 0.073, 0.2556], ["O", 0.5702, 0.0022, 0.2927], ["O", 0.201, 0.4774, 0.3778], ["Hf", 0.0816, 0.7218, 0.1965], ["Ge", 0.1468, 0.6442, 0.8887], ["Hf", 0.4492, 0.7729, 0.5334], ["O", 0.7288, 0.9879, 0.9511], ["Ge", 0.777, 0.7766, 0.14], ["Hf", 0.7001, 0.3144, 0.4412], ["O", 0.4733, 0.4487, 0.7765], ["Ge", 0.6264, 0.141, 0.7076], ["Hf", 0.9848, 0.2848, 0.8128], ["O", 0.7052, 0.708, 0.2575], ["O", 0.7874, 0.7884, 0.7923], ["O", 0.179, 0.1972, 0.0284], ["O", 0.9151, 0.5481, 0.2824], ["Hf", 0.6311, 0.1534, 0.1808], ["O", 0.4963, 0.6065, 0.504], ["O", 0.0627, 0.4468, 0.5385], ["O", 0.735, 0.5148, 0.106], ["O", 0.0363, 0.4024, 0.1748], ["Hf", 0.669, 0.5973, 0.9496], ["Ge", 0.8995, 0.7989, 0.4547], ["O", 0.4947, 0.3215, 0.4913], ["Hf", 0.4023, 0.5999, 0.8473], ["O", 0.7437, 0.1316, 0.3445], ["O", 0.1565, 0.8957, 0.7161], ["O", 0.8313, 0.9386, 0.4259], ["Hf", 0.0217, 0.4079, 0.3554], ["Ge", 0.2929, 0.51, 0.2565], ["O", 0.2941, 0.4101, 0.6003], ["Ge", 0.2635, 0.2016, 0.8903], ["Hf", 0.1565, 0.2976, 0.5694], ["Hf", 0.6505, 0.0039, 0.4643], ["Hf", 0.1847, 0.0901, 0.3819], ["O", 0.4845, 0.0602, 0.4856], ["Hf", 0.4705, 0.4678, 0.5986], ["O", 0.4465, 0.513, 0.2615], ["O", 0.895, 0.1559, 0.8747], ["Hf", 0.5486, 0.3373, 0.9034], ["Hf", 0.1578, 0.3993, 0.0248], ["Ge", 0.1221, 0.8494, 0.5784], ["Hf", 0.1391, 0.0287, 0.0966], ["O", 0.9789, 0.3961, 0.959], ["O", 0.3568, 0.6126, 0.6778], ["O", 0.305, 0.0431, 0.2617], ["O", 0.1191, 0.5727, 0.7489], ["O", 0.4778, 0.9173, 0.8992], ["O", 0.1684, 0.3205, 0.85], ["O", 0.3788, 0.8452, 0.3919], ["O", 0.6831, 0.766, 0.0198], ["O", 0.0969, 0.2467, 0.4062], ["O", 0.2749, 0.0917, 0.7886], ["O", 0.6685, 0.4297, 0.5906], ["O", 0.284, 0.1776, 0.511], ["O", 0.5233, 0.5057, 0.0023], ["O", 0.5975, 0.289, 0.2886], ["Hf", 0.6492, 0.8738, 0.8477], ["O", 0.6456, 0.989, 0.708], ["O", 0.8065, 0.1393, 0.1259], ["O", 0.8093, 0.675, 0.4699], ["O", 0.1459, 0.8629, 0.1415], ["O", 0.6036, 0.8447, 0.5047], ["O", 0.2592, 0.525, 0.9296], ["O", 0.0665, 0.2086, 0.6772], ["O", 0.8069, 0.9186, 0.1814], ["O", 0.5562, 0.6941, 0.8458], ["O", 0.8706, 0.3467, 0.7018], ["O", 0.9123, 0.7061, 0.1169], ["O", 0.3958, 0.265, 0.9297], ["O", 0.0255, 0.7443, 0.8609], ["O", 0.9991, 0.7864, 0.339], ["Ge", 0.8506, 0.0694, 0.9887], ["Hf", 0.5839, 0.4417, 0.1867], ["O", 0.1293, 0.9659, 0.4781], ["O", 0.6886, 0.1669, 0.5634], ["O", 0.5037, 0.0879, 0.0835], ["O", 0.2746, 0.7407, 0.878], ["Ge", 0.7731, 0.4609, 0.703], ["O", 0.4332, 0.8612, 0.1498], ["Hf", 0.9173, 0.5171, 0.0814], ["Ge", 0.4253, 0.9387, 0.2838], ["Hf", 0.8774, 0.0388, 0.2751], ["Ge", 0.7779, 0.5994, 0.3404], ["O", 0.6591, 0.2197, 0.8319], ["O", 0.0851, 0.5921, 0.0373], ["O", 0.2045, 0.728, 0.5296], ["O", 0.861, 0.5875, 0.6881], ["Ge", 0.4299, 0.9645, 0.0365], ["O", 0.2333, 0.6472, 0.2235], ["O", 0.4775, 0.1914, 0.6923], ["Hf", 0.303, 0.915, 0.803], ["Hf", 0.1937, 0.5646, 0.5959], ["O", 0.6812, 0.4808, 0.3444]]}, "structure_after_r2scan": {"lattice_angstrom": [[11.141, -0.053, 0.191], [-0.053, 11.43, 0.327], [0.191, 0.327, 11.591]], "sites_fractional": [["Ge", 0.8988, 0.6803, 0.7934], ["O", 0.9812, 0.7908, 0.5758], ["O", 0.4074, 0.8671, 0.6796], ["Ge", 0.4335, 0.1972, 0.5443], ["O", 0.8513, 0.5947, 0.9219], ["O", 0.2952, 0.9971, 0.0021], ["O", 0.8645, 0.3637, 0.4078], ["O", 0.286, 0.3985, 0.1325], ["O", 0.9807, 0.9886, 0.0783], ["O", 0.6056, 0.3048, 0.0757], ["O", 0.6879, 0.4653, 0.8342], ["O", 0.0568, 0.0718, 0.2638], ["O", 0.557, 0.0213, 0.2973], ["O", 0.2195, 0.3801, 0.3566], ["Hf", 0.0623, 0.7138, 0.1955], ["Ge", 0.1398, 0.6439, 0.8931], ["Hf", 0.4442, 0.7787, 0.5392], ["O", 0.7622, 0.9745, 0.9352], ["Ge", 0.7604, 0.7832, 0.1325], ["Hf", 0.6974, 0.329, 0.4428], ["O", 0.4675, 0.4435, 0.7833], ["Ge", 0.6262, 0.1478, 0.7024], ["Hf", 0.9976, 0.292, 0.8142], ["O", 0.6906, 0.7026, 0.2493], ["O", 0.7791, 0.775, 0.7814], ["O", 0.1786, 0.1848, 0.0427], ["O", 0.9171, 0.5615, 0.2693], ["Hf", 0.6421, 0.1542, 0.1816], ["O", 0.4979, 0.6161, 0.5123], ["O", 0.0803, 0.4803, 0.5107], ["O", 0.7304, 0.5167, 0.1028], ["O", 0.0274, 0.3947, 0.1685], ["Hf", 0.6658, 0.6006, 0.9441], ["Ge", 0.8958, 0.7993, 0.4513], ["O", 0.4964, 0.3345, 0.4952], ["Hf", 0.4007, 0.5915, 0.8554], ["O", 0.7566, 0.1179, 0.3288], ["O", 0.158, 0.8974, 0.715], ["O", 0.8292, 0.9378, 0.4319], ["Hf", 0.026, 0.4175, 0.3422], ["Ge", 0.2866, 0.4798, 0.2546], ["O", 0.2953, 0.4284, 0.5935], ["Ge", 0.266, 0.182, 0.9036], ["Hf", 0.1629, 0.3201, 0.5435], ["Hf", 0.6499, 0.0142, 0.4583], ["Hf", 0.1749, 0.1074, 0.3863], ["O", 0.4841, 0.0691, 0.4945], ["Hf", 0.4737, 0.4737, 0.6064], ["O", 0.4376, 0.5166, 0.2559], ["O", 0.9436, 0.1451, 0.8884], ["Hf", 0.5509, 0.3325, 0.9074], ["Hf", 0.1565, 0.3777, 0.0267], ["Ge", 0.1265, 0.8552, 0.5815], ["Hf", 0.1553, 0.0148, 0.123], ["O", 0.9844, 0.404, 0.9544], ["O", 0.3564, 0.6147, 0.6888], ["O", 0.2935, 0.045, 0.2592], ["O", 0.1072, 0.5682, 0.7607], ["O", 0.4815, 0.9149, 0.9005], ["O", 0.1783, 0.3084, 0.8641], ["O", 0.3759, 0.8509, 0.3963], ["O", 0.6719, 0.765, 0.0136], ["O", 0.0654, 0.2416, 0.42], ["O", 0.2677, 0.0842, 0.7972], ["O", 0.6709, 0.4349, 0.5941], ["O", 0.283, 0.1885, 0.5056], ["O", 0.517, 0.5042, 0.9976], ["O", 0.6086, 0.2897, 0.2907], ["Hf", 0.6572, 0.877, 0.8459], ["O", 0.6498, 0.9979, 0.7121], ["O", 0.8125, 0.1386, 0.113], ["O", 0.8109, 0.6696, 0.4588], ["O", 0.1651, 0.8423, 0.1498], ["O", 0.6001, 0.855, 0.5033], ["O", 0.2453, 0.5197, 0.9311], ["O", 0.0848, 0.2461, 0.6752], ["O", 0.7644, 0.9216, 0.1819], ["O", 0.5503, 0.6945, 0.845], ["O", 0.8676, 0.3439, 0.714], ["O", 0.9009, 0.7205, 0.107], ["O", 0.403, 0.2433, 0.9338], ["O", 0.0237, 0.7465, 0.849], ["O", 0.9744, 0.8158, 0.3153], ["Ge", 0.8692, 0.0598, 0.9943], ["Hf", 0.5808, 0.4401, 0.1868], ["O", 0.1311, 0.9721, 0.4803], ["O", 0.69, 0.1746, 0.5565], ["O", 0.5397, 0.0805, 0.0682], ["O", 0.2714, 0.7381, 0.8824], ["Ge", 0.7744, 0.4606, 0.7038], ["O", 0.4385, 0.87, 0.1567], ["Hf", 0.9155, 0.5182, 0.0722], ["Ge", 0.4189, 0.9454, 0.2839], ["Hf", 0.8825, 0.0129, 0.2623], ["Ge", 0.774, 0.6037, 0.3322], ["O", 0.6587, 0.224, 0.8221], ["O", 0.0779, 0.609, 0.0424], ["O", 0.2201, 0.7389, 0.542], ["O", 0.8673, 0.5856, 0.6833], ["Ge", 0.4463, 0.9682, 0.035], ["O", 0.1656, 0.5837, 0.2672], ["O", 0.474, 0.1946, 0.6895], ["Hf", 0.3049, 0.9108, 0.8051], ["Hf", 0.1922, 0.5761, 0.6132], ["O", 0.6723, 0.4871, 0.342]]}, "run_times": ["r²SCAN and HSE06 on the channel's crystal in our DFT code (8 atoms): 8 s on 16 vCPUs (Intel Xeon).", "melt, quench and vibrations of the glass with PET-MAD, 6 runs (105 atoms): 2,201 to 2,334 s each on 4 vCPUs (AMD EPYC).", "r²SCAN relaxation of the glass in our DFT code, 6 runs (105 atoms): 218 to 777 s each on 16 vCPUs (AMD EPYC, Intel Xeon).", "levels of the glass in our DFT code, once with HSE06 and twice with dielectric-dependent PBE0, 6 runs (105 atoms): 454 to 1,635 s each on 16 vCPUs (AMD EPYC, Intel Xeon).", "melt and quench of the insulator on the channel with PET-MAD, 10 runs (279 atoms): 1,330 to 20,921 s each on 16 vCPUs (AMD EPYC).", "r²SCAN relaxation of the stack in our DFT code, 10 runs (375 atoms): 250 to 1,006 s each on 16 vCPUs (AMD EPYC, Intel Xeon)."]}